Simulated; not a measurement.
{"formula": "ScPd3", "space_group": "Pm-3m", "property": "surface energy and work function", "of": {"face": "(1 1 1)", "termination": "ScPd3, with ScPd3 at 2.29 Å beneath it as cut"}, "method": {"name": "r²SCAN on a slab", "program": "dft", "known_error": "In our r²SCAN tests, work functions were 0.2 eV too low on average and up to 0.7 (37 faces of 16 crystals), and five elements' mean surface energies within 21% of measurement; compounds' are untested."}, "notes": ["The surface stress is rough: in our test on one face of a metal, it went from 0.8 to 1.9 N/m with the mesh and the thickness.", "The cut breaks 21.9 Pd–Pd (2.81 Å) and 21.9 Sc–Pd (2.81 Å) bonds per nm², for the two new faces together.", "The slab is bare and stoichiometric. A learned potential (PET-OMat) chose its cut and starting positions, from which r²SCAN relaxed it. A reconstruction may have been missed, and no other thickness was tried."], "structure": {"cell": {"a": 3.974}, "sites": [["Sc", "1a", 0, 0, 0], ["Pd", "3c", 0, 0.5, 0.5]], "relaxed_in": "r²SCAN", "starting_structure": "a measured one from the Crystallography Open Database", "slab": {"atoms": 28, "thickness_A": 16.1, "surface_cell": {"a": 5.62, "b": 5.62, "gamma": 60.0}}}, "values": {"surface_energy_J_per_m2": 1.64, "work_function_eV": 4.4, "tensile_surface_stress_averaged_over_directions_N_per_m": 1.2, "outer_atoms_move_out_from_slab_middle_A": {"Sc": -0.13, "Pd": -0.02}}, "ground_state": {"method": "r²SCAN", "program": "dft", "energy_above_hull_meV_per_atom": 0, "magnetic_order": "none"}, "run_times": {"this_property": ["The learned potential PET-OMat, first guess at the structure, which DFT may not use (4 atoms): 11 s on 4 vCPUs (AMD EPYC).", "The learned potential PET-OMat, screening and relaxations of candidate slabs, 3 runs (at most 112 atoms): from 18 s (1 face) to 47 s (8 faces) on 16 vCPUs (Intel Xeon), summing to 88 s.", "r²SCAN relaxation in a fixed cell, 4 runs (cell with vacuum): from 15 s (16 atoms, 100 k-points, 4 steps) to 58 s (48 atoms, 35 k-points, 4 steps) on 16 vCPUs (AMD EPYC), summing to 2.1 min.", "r²SCAN single point, 3 runs (cell with vacuum): from 16 s (28 atoms, 100 k-points) to 67 s (48 atoms, 70 k-points) on 16 vCPUs (AMD EPYC), summing to 2.3 min.", "r²SCAN single point, 5 runs: from 21 s (4 atoms, 3,332 k-points) to 67 s (8 atoms, 1,680 k-points) on 4 vCPUs (AMD EPYC), summing to 3.7 min.", "Together these used 1.8 vCPU-hours.", "These runs were for 4 cuts of its faces together."]}}